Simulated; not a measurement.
{"formula": "ScRuSn", "space_group": "I4/mmm", "property": "optical response and colour of a metal", "method": {"name": "r²SCAN", "program": "dft", "known_error": "In our tests on 21 metals, its reflectance near 633 nm missed the measured one by 4 percentage points in the median, but by 19 to 28 in copper, TiN and AuAl₂, and in an earlier test by 38 in VN."}, "notes": ["The spectrum is that of independent particles, without local fields or spin–orbit coupling. The free electrons' damping isn't calculated, but taken as 0.1 eV. The transitions between bands are smeared by 0.1 eV, and their lifetimes, which would smooth peaks and dips, are left out.", "A reflectance is a flat surface's at normal incidence, and the colour is that of its mirror reflection in daylight. They and ε are means over polarisations. The film is free-standing and has that mean ε, and the sunlight is AM1.5G. The sphere is far smaller than the wavelength, and a value for a range is a mean over photon energy.", "The lowest plasmon is taken as the first energy at which ε₁ rises through zero with an ε₂ under 2, or under 5 if that zero is sharp. The strongest peak of energy loss can lie far higher. Over 8 eV ε₁ often grazes zero, so the plasmon can be many eV wide, and another zero could have counted. Its energy hasn't been tested against measurement."], "structure": {"cell": {"a": 4.322, "c": 13.078}, "sites": [["Sc", "4e", 0, 0, 0.1294], ["Ru", "4c", 0, 0.5, 0], ["Sn", "4e", 0, 0, 0.371]], "relaxed_in": "r²SCAN", "starting_structure": "a calculated one from the Open Quantum Materials Database"}, "values": {"unscreened_plasma_energy_of_free_electrons_eV": 3.18, "least_unscreened_plasma_energy_over_polarisations_eV": 1.6, "polarisation_of_plasmon_and_onset": "across c", "lowest_plasmon_eV": 14.26, "interband_onset_eV": null, "reflectance_percent": {"450 nm": 51, "550 nm": 56, "633 nm": 50, "650 nm": 49}, "permittivity_at_633_nm": {"ε1": 14, "ε2": 21}, "interband_ε2": {"0.5 eV": 24, "0.75 eV": 12, "1 eV": 19, "1.25 eV": 16, "1.5 eV": 16, "2 eV": 21, "3 eV": 14, "5 eV": 9.1}, "colour_CIELAB": {"L*": 78, "a*": -6, "b*": 2, "C*": 6}, "sunlight_absorbed_by_an_opaque_piece_percent": 50, "daylight_through_a_10_nm_film_percent": 17, "width_of_hyperbolic_range_eV": 0.01, "absorption_of_a_small_sphere_in_water_um2_per_um3": {"400 to 700 nm": 12, "700 to 1350 nm": 4.0}, "mean_interband_ε2_from_800_to_2500_nm": 16}, "ground_state": {"method": "r²SCAN", "program": "dft", "energy_above_hull_meV_per_atom": 0, "magnetic_order": "none"}, "notes_on_the_results": {"notes": ["The free electrons' plasma energy is 3.18 eV (3.7 across c and 1.6 along c). The plasmon is given for light polarised across c, where the crystal conducts best. That polarisation's ε₁ first rises through zero at 0.74 eV, but with an ε₂ of 15 that is too damped to count as a plasmon. The lowest zero that is sharp, or has little loss, is the plasmon at 14.26 eV.", "Up to 8 eV, the mean ε₂ of the transitions between bands has local peaks of 27 at 0.4 eV, 28 at 2.3 eV and 15 at 3.9 eV. For light polarised across c, the ε₂ of the transitions between bands is already over 1 at 0.3 eV, the lowest energy that is looked at, so no onset is given. A clear window, in which it stays under 1 just above the plasmon, is looked for only where the plasmon lies under 5 eV.", "The absorption of a small sphere of it in water has no strong, clear peak between 0.5 and 5 eV, but rises to 58 μm² per μm³ by 5 eV. The sphere's plasmon needs ε₁ near −3.5 and a small ε₂.", "From 2.36 eV to 4.07 eV, ε₁ is negative for one polarisation and positive for another, and that is the widest of several such stretches. But to count as hyperbolic it has to be larger in size than ε₂ in both, and no such range is 0.05 eV wide. Within that stretch it comes nearest at 3.92 eV, where ε is −3.2 + 12i across c and 5.7 + 21i along c."]}, "run_times": {"this_property": ["r²SCAN single point with independent-particle optics (6 atoms, 512 k-points, 56 empty bands): 6.6 min on 4 vCPUs (AMD EPYC)."]}}